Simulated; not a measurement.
{"formula": "BiZnF5", "space_group": "C2/c", "property": "Seebeck coefficient against doping and temperature", "of": {"carriers": "electrons"}, "method": {"name": "Boltzmann equation at a constant relaxation time, on r²SCAN's bands with spin–orbit coupling", "program": "The DFT code and BoltzTraP2 26.3.1", "known_error": "In our only tests with gaps over 1 eV in r²SCAN, on three oxides and TiCoSb, whose gaps reach 2.2 eV, it fell short of all 14 measured coefficients, typically by a third."}, "notes": ["BoltzTraP2 interpolated the bands from 576 k-points that symmetry leaves distinct, and misses further points near the edges by about 1 meV.", "Each mass is that of one parabolic band with as many electrons and the same conductivity or Seebeck coefficient.", "The values without an axis are for grains of all orientations side by side. In so low a symmetry the axes are the conductivity's principal ones, which are found anew at each doping and temperature.", "While one sign of carrier conducts, the coefficient depends on how the relaxation time changes with energy, and not on its length. The second set of values has scattering in proportion to the density of states, which in doped crystals missed measurements by more, nearly always falling short, and sometimes had the wrong sign.", "The highest power factor is sought among the dopings of 10¹⁷ to 10²¹ per cm³ that give the coefficient the carriers' own sign, and leave the Fermi level within 0.5 eV of the gap.", "Doping only moves the Fermi level in the static crystal's bands, which is crude at 10²¹ per cm³. Phonon drag and polarons are left out, and whether the crystal can be so doped or so heated isn't calculated.", "The remaining notes are on the crystal's structure and ground state.", "Without spin–orbit coupling, the gap in r²SCAN of a compound of Pb, Bi or Po can be far wider than the real one, as it is in PbTe and Bi₂Te₃.", "With spin–orbit coupling a gap in r²SCAN is usually too narrow, so it needn't be nearer the real one than the gap without."], "caution": "The crystal's structure or ground state is in some doubt; see the notes after the results.", "structure": {"cell": {"a": 9.16, "b": 6.74, "c": 7.724, "beta": 114.88}, "sites": [["Bi", "4e", 0, 0.4465, 0.25], ["Zn", "4a", 0, 0, 0], ["F", "4e", 0, 0.0918, 0.25], ["F", "8f", 0.0033, 0.3071, 0.9582], ["F", "8f", 0.2357, 0.0091, 0.6194]], "relaxed_in": "r²SCAN", "starting_structure": "a calculated one from the Alexandria database"}, "values": {"net_doping_per_cm3": [1e+18, 1e+19, 1e+20, 1e+21], "seebeck_coefficient_microvolt_per_K": {"300 K": [-579, -381, -193, -59], "600 K": [-669, -471, -276, -102], "900 K": [-715, -517, -320, -131]}, "seebeck_coefficient_with_scattering_by_density_of_states_microvolt_per_K": {"300 K": [-521, -324, -141, -12], "600 K": [-608, -410, -216, -45], "900 K": [-658, -460, -263, -77]}, "seebeck_coefficient_by_axis_microvolt_per_K": {"best conducting": {"300 K": [-582, -385, -198, -68], "600 K": [-678, -480, -286, -113], "900 K": [-725, -526, -329, -140]}, "second": {"300 K": [-570, -373, -184, -69], "600 K": [-677, -479, -286, -113], "900 K": [-725, -527, -330, -140]}, "third": {"300 K": [-583, -386, -198, -31], "600 K": [-648, -449, -252, -66], "900 K": [-687, -488, -290, -97]}}, "conductivity_over_relaxation_time_1e18_per_ohm_m_s": {"300 K": [0.021, 0.21, 2.1, 16], "600 K": [0.017, 0.17, 1.7, 13], "900 K": [0.013, 0.13, 1.3, 10]}, "conductivity_over_relaxation_time_by_axis_1e18_per_ohm_m_s": {"best conducting": {"300 K": [0.025, 0.25, 2.5, 20], "600 K": [0.022, 0.22, 2.1, 18], "900 K": [0.017, 0.17, 1.7, 14]}, "second": {"300 K": [0.021, 0.21, 2.0, 15], "600 K": [0.015, 0.15, 1.5, 13], "900 K": [0.012, 0.12, 1.2, 10]}, "third": {"300 K": [0.018, 0.18, 1.7, 12], "600 K": [0.015, 0.15, 1.4, 8.9], "900 K": [0.0099, 0.099, 0.95, 6.5]}}, "fermi_level_above_the_conduction_band_bottom_eV": {"300 K": [-0.11, -0.05, 0.02, 0.15], "600 K": [-0.28, -0.16, -0.04, 0.13], "900 K": [-0.48, -0.3, -0.12, 0.09]}, "conductivity_mass_in_electron_masses": {"300 K": [1.3, 1.3, 1.4, 1.8], "600 K": [1.6, 1.6, 1.7, 2.2], "900 K": [2.1, 2.1, 2.2, 2.7]}, "seebeck_mass_in_electron_masses": {"300 K": [1.9, 1.9, 2.0, 2.0], "600 K": [1.9, 1.9, 1.9, 1.8], "900 K": [1.9, 1.9, 1.8, 1.7]}, "highest_power_factor_over_relaxation_time_1e10_W_per_m_K2_s": {"300 K": 8.2, "600 K": 17, "900 K": 20}, "doping_at_that_power_factor_per_cm3": {"300 K": 2e+20, "600 K": 4e+20, "900 K": 5e+20}, "seebeck_coefficient_at_that_power_factor_microvolt_per_K": {"300 K": -146, "600 K": -167, "900 K": -186}, "gap_of_these_bands_eV": 3.88}, "ground_state": {"method": "r²SCAN", "program": "dft", "energy_above_hull_meV_per_atom": 61, "magnetic_order": "none"}, "notes_on_the_results": {"notes": ["The bands have a gap of 3.88 eV, against a gap of 4.47 eV without spin–orbit coupling.", "Within 0.3 eV of their bottom, the conduction bands have minima at the zone-boundary point k = (0.5, 0.5, 0) (2 valleys). Here k is in the reciprocal axes of the conventional cell. Valleys with a barrier of under 15 meV between them count as one.", "The remaining notes are on the crystal's structure and ground state.", "Learned potentials relaxed some other structures of this formula and put them higher, and DFT didn't calculate them, so one may still be lower."]}, "run_times": {"this_property": ["r²SCAN+SOC single point with band energies, 3 runs (14 atoms, 48 k-points): from 14 s (bands at 57 k-points) to 53 s (bands at 263 k-points) on 16 vCPUs (AMD EPYC), summing to 1.9 min.", "BoltzTraP2, band interpolation and Boltzmann transport (14 atoms, 5 bands, 576 irreducible k-points): 6 s on 4 vCPUs (AMD EPYC).", "BoltzTraP2, band interpolation and search for valleys (14 atoms, 5 bands, 576 irreducible k-points): 5 s on 4 vCPUs (AMD EPYC).", "Together these used 32 vCPU-minutes."]}}